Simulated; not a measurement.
{"formula": "Rb3ThNp3Se8", "space_group": "C2/m", "property": "relaxed structure and formation energy", "method": {"name": "r²SCAN+rVV10", "program": "dft", "known_error": "On compounds of Pa to Cm in our tests, with or without rVV10, it missed over 50 measured formation enthalpies by 0.07 to 0.08 eV per atom and 147 volumes by 2.2% on average."}, "notes": ["A learned potential took the relaxation's first steps, and DFT finished it. No distortion of lower symmetry was looked for, except any that an order of spins or orbitals brings, so the crystal may be unstable against one.", "The values with spin–orbit coupling rest on a further run, with no atom moved and the spins started along c. All the others leave it out. With Pa to Cm we haven't tested the coupling's effect on the formation energy against measurement, and it can differ much between functionals and between programs.", "The hull is built from a list of measured and predicted phases of these elements, in the same method. Most of those were relaxed by a learned potential and then loosely by DFT, which in a few left the potential's cell as it was.", "In our tests the cohesive energies of Th to Cm missed by up to 1 eV per atom.", "A label such as Rb1 counts that element's sites, in the structure's order.", "The formation energy is relative to bcc Rb, fcc Th, α-Np and trigonal Se.", "Our list of phases has no other structure of this formula, so none was compared.", "A partly filled 5f shell has several states in r²SCAN, and a calculation can end in one that is up to 0.1 eV per atom above the lowest, with another gap and another ranking of the magnetic orders.", "The moments on neptunium are the spins alone, without the orbital moment, which opposes the spin and is usually as large or larger. The real moments on neptunium, and their order, may be quite different, or they may vanish.", "Thorium and neptunium have no stable isotopes, so this crystal is radioactive.", "Its two gaps alone don't show whether spin–orbit coupling has inverted the bands.", "With spin–orbit coupling a gap in r²SCAN+rVV10 is usually too narrow, unless the bands are inverted, so it needn't be nearer the real one than the gap without.", "r²SCAN+rVV10 can choose the wrong magnetic order, or give one to a crystal that really has none."], "caution": "Some of these results are doubtful; see the notes after them.", "values": {"formation_energy_eV_per_atom": -1.793, "energy_above_hull_meV_per_atom": 51, "cohesive_energy_eV_per_atom": 4.81, "band_gap_eV": 0.93, "gap_is_direct": true, "least_direct_gap_eV": 0.93, "density_g_per_cm3": 5.85, "volume_Å3_per_atom": 34.64, "magnetic_order": "ferromagnetic", "kind_of_order_is_decided_in_this_method": false, "net_moment_μB_per_formula_unit": 12.0, "formation_energy_with_spin_orbit_eV_per_atom": -1.752, "band_gap_with_spin_orbit_eV": 0.66, "dimensions_of_bonding": 3, "is_polar": false, "nearest_neighbours_Å": {"Th–Se": 2.91, "Np–Se": 2.93, "Rb–Se": 3.48}, "neighbours": {"Rb1": "6 Se at 3.48 Å", "Rb2": "6 Se (2 at 3.49, 2 at 3.51 and 2 at 3.54 Å)", "Th": "6 Se (4 at 2.91 and 2 at 2.94 Å) [ThSe₆ octahedron]", "Np1 and Np2": "6 Se at 2.93 to 2.98 Å [NpSe₆ octahedron, angles 86 to 94°]", "Se1": "1 Th at 2.94 Å, 2 Np at 2.98 Å and 3 Rb (1 at 3.48 and 2 at 3.49 Å)", "Se2": "3 Np (2 at 2.93 and 1 at 2.95 Å) and 2 Rb at 3.51 Å", "Se3": "1 Th at 2.91 Å, 2 Np at 2.95 and 2.97 Å and 2 Rb at 3.48 and 3.54 Å"}, "lowest_mixture_of_other_formulas": [{"formula": "RbNpSe2", "space_group": "R-3m", "share_of_atoms": 0.724, "formation_energy_eV_per_atom": -1.794, "structure_is_from": "Alexandria"}, {"formula": "Rb2Th7Se15", "space_group": "P2_1/c", "share_of_atoms": 0.229, "formation_energy_eV_per_atom": -1.998}, {"formula": "Np2Se3", "space_group": "Pnma", "share_of_atoms": 0.048, "formation_energy_eV_per_atom": -1.866, "structure_is_by_analogy": true}], "energy_above_that_mixture_meV_per_atom": 51}, "structure": {"cell": {"a": 14.778, "b": 8.546, "c": 8.229, "beta": 90.28}, "sites": [["Rb", "2a", 0, 0, 0], ["Rb", "4e", 0.25, 0.25, 0], ["Th", "2c", 0, 0, 0.5], ["Np", "2d", 0, 0.5, 0.5], ["Np", "4f", 0.25, 0.25, 0.5], ["Se", "4i", 0.1654, 0, 0.7005], ["Se", "4i", 0.3315, 0, 0.3061], ["Se", "8j", 0.0823, 0.2455, 0.3048]], "relaxed_in": "r²SCAN+rVV10", "before_relaxation": {"source": "a calculated one from the Alexandria database", "space_group": "C2/m", "cell": {"a": 14.732, "b": 8.517, "c": 8.339, "beta": 90.35}, "sites": [["Rb", "2a", 0, 0, 0], ["Rb", "4e", 0.25, 0.25, 0], ["Th", "2c", 0, 0, 0.5], ["Np", "2d", 0, 0.5, 0.5], ["Np", "4f", 0.25, 0.25, 0.5], ["Se", "4i", 0.1672, 0, 0.6974], ["Se", "4i", 0.3314, 0, 0.315], ["Se", "8j", 0.0832, 0.2486, 0.3082]]}}, "notes_on_the_results": {"notes": ["Through its 6 Se, Th shares edges with 6 Np. Through its 6 Se, each Np shares edges with 2 Th and 4 Np. That count leaves out Rb.", "The magnetic order is undecided, since the runs disagree on how the lowest states rank.", "The magnetic order is in doubt, since the runs that ranked the orders may have filled the orbitals differently.", "The band gap is direct, at Γ. Both edges of the gap belong to the majority spin. r²SCAN puts the filled 5f levels of neptunium too high and the empty ones too low, so the real gap may be much wider than r²SCAN's."]}, "run_times": {"relaxation_and_ground_state": ["The learned potential PET-OMat, first guess at the structure, which DFT may not use (15 atoms): 9 s on 4 vCPUs (AMD EPYC).", "r²SCAN+rVV10 single point, 4 runs (15 atoms, spin-polarised): from 3.6 min (16 k-points, light settings) to 27 min (18 k-points) on 4 vCPUs (Intel Xeon), summing to 56 min.", "r²SCAN+rVV10 single point, 11 runs (spin-polarised): from 2.1 min (30 atoms, 9 k-points, light settings) to 15 min (30 atoms, 8 k-points, light settings) on 16 vCPUs, summing to 82 min.", "r²SCAN+rVV10 single point (30 atoms, 48 k-points, spin-polarised): 47 min on 32 vCPUs (Intel Xeon).", "r²SCAN+rVV10 relaxation (15 atoms, 36 k-points, spin-polarised, 6 steps): 6.6 min on 16 vCPUs (Intel Xeon).", "r²SCAN+rVV10 single point, with its SCF unconverged, 3 runs (30 atoms, spin-polarised): from 4.9 min (8 k-points, light settings) to 25 min (48 k-points) on 16 vCPUs (Intel Xeon), summing to 37 min.", "r²SCAN+rVV10 single point with band energies, 3 runs (15 atoms, spin-polarised): from 1.9 min (24 k-points, bands at 15 k-points) to 14 min (84 k-points, bands at 98 k-points) on 16 vCPUs (Intel Xeon), summing to 28 min.", "r²SCAN+rVV10+SOC single point with band energies, 2 runs (15 atoms, 24 k-points): 56 min (with a search for the band edges over many further k-points) and 56 min (bands at 15 k-points) on 16 vCPUs (Intel Xeon).", "Together these used 99 vCPU-hours."]}}